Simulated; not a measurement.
{"formula": "Tb3AcS6", "space_group": "P2_1/m", "property": "effective masses", "method": {"name": "r²SCAN+rVV10 without spin–orbit coupling or phonons, as the bare bands' conductivity masses, averaged over each edge's carriers at 300 K", "program": "Our DFT code and BoltzTraP2 26.3.1", "known_error": "We have no test with 4f electrons in the core, and in our tests against HSE06 with spin–orbit coupling, r²SCAN's mean masses were 8% off for the electrons of 12 semiconductors and 13% off for the holes of nine, which were mostly too light."}, "notes": ["A carrier's mass is the harmonic mean over directions.", "The distance to the next band is the least at one k-point, among the states within 0.1 eV of the edge.", "Spin–orbit coupling on its heavy atoms can change the masses markedly.", "Real 4f levels, which are left out, can lie within the gap, and then take the place of a band edge.", "The remaining notes are on the crystal's structure and ground state.", "Tb is calculated as trivalent, with its 4f electrons held in the core, so their moment and levels are left out. Its PAW file is pslibrary's, regenerated with an added f projector that was set by agreement with VASP.", "The gap in r²SCAN+rVV10 is typically 20 to 30% too narrow, by our tests.", "The ground state's values with spin–orbit coupling are our DFT code's without it, plus the changes that VASP finds in r²SCAN, since our DFT code can't add it with our PAW files that hold 4f electrons in the core."], "values": {"electron_mass_mₑ": 0.64, "electron_masses_by_direction_mₑ": {"along b": 0.41, "along [101]": 0.76, "at 3° from [10−1]": 1.1}, "electron_density_of_states_mass_mₑ": 0.7, "effective_density_of_conduction_states_at_300_K_per_cm3": 1.5e+19, "conduction_bottom_at": "Γ", "distance_to_the_next_conduction_band_eV": 0.73, "hole_mass_mₑ": 0.69, "hole_masses_by_direction_mₑ": {"at 4° from [10−1]": 0.35, "along b": 1.1, "at 6° from [101]": 1.7}, "hole_density_of_states_mass_mₑ": 0.83, "effective_density_of_valence_states_at_300_K_per_cm3": 1.9e+19, "valence_top_at": "Γ", "distance_to_the_next_valence_band_eV": 0.32}, "structure": {"cell": {"a": 11.158, "b": 4.058, "c": 11.48, "beta": 108.94}, "sites": [["Tb", "2e", 0.0477, 0.25, 0.1662], ["Tb", "2e", 0.3379, 0.25, 0.9102], ["Tb", "2e", 0.8228, 0.25, 0.4988], ["Ac", "2e", 0.4446, 0.25, 0.3019], ["S", "2e", 0.0202, 0.25, 0.3896], ["S", "2e", 0.1102, 0.25, 0.9492], ["S", "2e", 0.3747, 0.25, 0.5367], ["S", "2e", 0.5832, 0.25, 0.9111], ["S", "2e", 0.7008, 0.25, 0.2482], ["S", "2e", 0.7774, 0.25, 0.732]], "relaxed_in": "r²SCAN+rVV10", "starting_structure": "a calculated one from the Alexandria database"}, "ground_state": {"method": "r²SCAN+rVV10", "program": "our DFT code", "energy_above_hull_meV_per_atom": 0, "magnetic_order_without_4f_moments": "none"}, "run_times": {"this_property": ["Our DFT code, r²SCAN+rVV10 single point with band energies, 6 runs (20 atoms, 18 k-points): from 21 s (bands at 126 k-points) to 2.1 min (bands at 257 k-points) on 16 vCPUs, summing to 7.0 min.", "BoltzTraP2, band interpolation and Boltzmann transport (20 atoms, 4 bands, 534 irreducible k-points): 15 s on 4 vCPUs (AMD EPYC).", "Together these used 1.9 vCPU-hours."]}}